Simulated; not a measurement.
{"material": "amorphous SiO₂/largely crystalline HfO₂ with an oxide layer of 75% Ga and 25% La", "family": "dipole layers between amorphous silica and largely crystalline hafnia", "design": {"dopant": "Ga", "codopant": "La", "share": 25}, "added_cations_1e14_per_cm2": {"Ga": 5.44, "La": 1.81}, "method": "Learned potentials made this structure. NEP89 quenched the two films, and PET-MAD relaxed them, and then, with every mass set to 25 u, melted the middle of the stack at 5000 K, held it at 3200 K for 4.5 ps, cooled it to 1400 K in 9 ps and then to 100 K, and relaxed it. r²SCAN at 500 eV (PAW, Γ point, dipole correction) then relaxed it for up to 12 steps, towards 0.12 eV/Å. Atoms tagged 0 stayed where the potentials put them, and those tagged 2 moved as one body. The undoped stacks' and crystalline oxides' values were calculated beforehand in the DFT code, with the same PAW files. A threshold shift is the vacuum step of a blank, which is the same stack with a layer of HfO₂, less this stack's.", "check_against_measurements": "This method missed its check: for six elements, differences between mean shifts were 0.32 V off, where 0.25 was allowed and predicting no change gives 0.44. That supports a large change's direction, and not its size. The other quantities are unchecked. No measured shift was compared for Ga.", "limits": "There is no silicon channel, gate metal or fixed charge, and the layer was put at the interface by hand. The potentials have no explicit long-range electrostatics. PET-MAD's energies favour large dipoles more than r²SCAN's do, so it probably exaggerates differences between layers. The slab's free faces can set its gap. The melt's height is fixed by an assumed volume for each oxide, which the added thickness mostly repeats.", "note": "This is one small glass. Its step scatters from glass to glass by 0.6 to 1.2 V, depending on the layer, so only the mean of many is a prediction. A state's shares are as the DFT code divides it among the atoms, and another division would give other shares.", "zero_of_the_shifts": "The blank only adds HfO₂ to HfO₂, which should shift nothing, yet its vacuum step lies 0.26 ± 0.05 V from that of the stack with no layer, for an unknown cause. So the zero of these shifts is unsure by about that much, and those from the blank were mostly more negative than the measured ones. This layer's mean shift is negative from the blank and positive from the stack with no layer, so the calculation doesn't show which way it moves a threshold.", "threshold_shift_of_all_cells_V": {"mean": -0.151, "standard_error": 0.07, "cells": 128, "mean_from_the_stack_with_no_layer": 0.114}, "r2SCAN": {"vacuum_step_hafnia_less_silica_eV": -1.458, "slab_gap_eV": 3.891, "highest_filled_state_shares": {"O": 0.92, "Si": 0.03, "Hf": 0.0, "Ga": 0.0, "La": 0.04}, "lowest_empty_state_shares": {"O": 0.48, "Si": 0.0, "Hf": 0.38, "Ga": 0.12, "La": 0.01}, "threshold_shift_V": -0.131, "largest_force_left_eV_per_angstrom": 0.062, "dopants": {"Ga": {"effective_coordination_number": 4.31, "oxygen_bond_angstrom": 1.887, "share_of_its_oxygens_on_Si": 0.19, "share_of_its_oxygens_on_Hf": 0.81}, "La": {"effective_coordination_number": 4.99, "oxygen_bond_angstrom": 2.417, "share_of_its_oxygens_on_Si": 0.42, "share_of_its_oxygens_on_Hf": 0.58}}, "Si_O_Si_bridges": 43, "oxygens_on_one_Si": 10, "O_O_bonds": 0}, "structure_from_the_learned_potentials": {"cell_angstrom": [10.5, 10.5, 29.0], "elements": "O Si O O Si O O O O O O O Si Si O O Si Si O O Si O O O O O O Si Si O Si Si O Si Si Si O Si O O O Si Si O O O O O Si Si O O Si Si O O O O O O Si O O O O Si O O O O Si O O O O Hf O O Hf O O O O O O O Hf O O O O O O Hf O O O O Hf O O O Hf Hf O O Hf Hf O O O O O O O O Hf O Hf O Hf Hf O Hf O Hf O Hf O Hf Hf O Hf O O Hf O Hf Hf O O Hf O Hf Ga O O Ga O Ga Ga O Ga La O O Ga O O La O O O O", "tags": "11101010001001110000010010011111101100010101111100010010000101001011001012222211221111222121212211221211112221111112122212222121211121212221121111111111111111111111", "positions_angstrom": [[1.942, 3.396, 9.882], [0.727, 8.727, 11.073], [9.15, 10.256, 12.206], [10.174, 3.996, 5.344], [6.698, 2.55, 13.244], [6.128, 1.006, 5.822], [5.554, 1.273, 10.251], [4.032, 7.667, 8.445], [0.287, 7.834, 7.66], [8.171, 8.088, 8.01], [7.032, 1.868, 14.679], [9.475, 1.37, 5.735], [5.433, 10.312, 6.716], [3.306, 4.229, 9.671], [9.986, 8.702, 9.975], [0.724, 2.303, 11.894], [9.619, 8.668, 8.41], [2.504, 10.096, 6.978], [2.319, 4.42, 5.723], [2.261, 8.677, 6.176], [0.765, 8.012, 6.116], [6.791, 7.253, 10.016], [1.303, 0.606, 6.605], [10.314, 9.224, 5.505], [2.173, 0.951, 13.786], [5.412, 8.695, 6.399], [7.575, 3.194, 5.646], [3.149, 10.328, 14.59], [4.601, 2.107, 11.23], [3.197, 5.554, 10.64], [5.958, 8.308, 11.0], [7.957, 0.4, 11.366], [9.977, 3.967, 9.958], [4.936, 7.294, 7.141], [2.471, 5.485, 12.116], [0.724, 3.624, 10.925], [6.409, 2.52, 7.948], [6.594, 1.3, 9.01], [6.242, 6.45, 7.588], [4.53, 3.484, 10.384], [8.523, 5.543, 8.568], [1.791, 1.077, 12.149], [10.264, 0.127, 6.389], [7.99, 0.923, 9.78], [0.944, 4.982, 11.798], [2.654, 6.85, 12.975], [5.723, 7.486, 12.391], [6.93, 9.559, 11.403], [9.132, 2.937, 6.053], [0.816, 5.0, 5.976], [6.099, 10.469, 8.199], [2.038, 8.063, 10.34], [6.217, 2.586, 6.323], [9.75, 4.507, 8.442], [0.17, 7.857, 12.294], [9.269, 3.171, 7.657], [0.504, 5.069, 7.574], [4.152, 6.164, 6.265], [0.719, 6.55, 5.412], [4.534, 8.93, 10.486], [3.755, 4.588, 6.495], [4.04, 6.872, 15.121], [2.544, 9.824, 8.57], [3.454, 4.271, 8.059], [1.252, 10.194, 11.551], [7.463, 6.754, 8.581], [4.007, 9.491, 13.567], [2.922, 4.445, 13.314], [3.888, 0.28, 6.575], [4.923, 3.544, 5.997], [3.274, 8.651, 9.484], [9.679, 10.195, 7.852], [9.221, 0.699, 20.018], [2.71, 2.497, 21.636], [10.484, 2.489, 21.83], [4.114, 7.738, 22.126], [2.742, 0.74, 23.587], [7.994, 0.74, 23.587], [7.958, 8.7, 16.585], [3.623, 0.79, 20.039], [10.478, 5.985, 21.835], [7.988, 4.239, 23.602], [1.587, 10.288, 18.127], [2.031, 7.799, 18.368], [4.019, 2.262, 17.893], [7.229, 0.047, 16.673], [9.361, 4.236, 22.126], [2.738, 4.237, 23.596], [0.303, 0.734, 23.646], [9.405, 5.52, 17.811], [2.701, 5.983, 21.639], [3.892, 4.158, 19.739], [7.951, 5.983, 21.64], [5.08, 4.096, 17.736], [7.961, 2.499, 21.64], [10.485, 9.483, 21.827], [9.1, 2.574, 18.192], [7.309, 7.81, 18.35], [1.452, 2.488, 23.218], [7.991, 7.736, 23.591], [4.484, 6.102, 17.94], [5.549, 7.743, 23.656], [2.538, 5.464, 15.007], [8.013, 9.48, 19.57], [0.948, 4.217, 15.622], [6.732, 0.65, 19.298], [4.114, 4.24, 22.126], [6.703, 2.491, 23.223], [5.23, 9.488, 21.834], [1.378, 5.121, 18.991], [9.046, 7.692, 20.095], [6.696, 4.434, 19.2], [2.117, 9.459, 15.502], [9.155, 4.25, 20.053], [6.236, 5.132, 16.291], [0.299, 7.737, 23.651], [2.952, 6.145, 19.342], [5.554, 0.74, 23.648], [9.366, 7.734, 22.123], [5.547, 4.239, 23.655], [5.333, 0.71, 17.305], [4.12, 0.741, 22.122], [2.739, 7.736, 23.593], [6.698, 5.988, 23.226], [5.235, 2.492, 21.833], [7.58, 2.55, 19.491], [5.227, 5.991, 21.84], [3.093, 9.424, 19.314], [2.708, 9.487, 21.638], [10.425, 0.837, 18.343], [8.137, 6.021, 19.336], [4.559, 9.596, 18.025], [1.451, 9.484, 23.218], [6.568, 2.522, 17.467], [7.96, 9.487, 21.639], [0.915, 8.548, 16.71], [0.297, 4.235, 23.652], [9.371, 0.736, 22.121], [6.701, 9.488, 23.22], [9.651, 8.733, 15.569], [6.454, 7.972, 15.602], [1.447, 5.983, 23.222], [3.569, 4.219, 16.212], [8.272, 2.011, 16.219], [10.463, 4.075, 18.725], [1.038, 6.72, 15.891], [5.169, 2.299, 12.728], [2.953, 2.479, 19.603], [6.949, 4.146, 13.372], [7.479, 4.907, 14.912], [10.012, 5.404, 15.951], [8.783, 3.811, 15.697], [5.34, 6.785, 16.404], [8.773, 8.237, 13.208], [8.719, 6.281, 14.899], [10.173, 1.199, 16.392], [4.246, 7.714, 13.44], [3.169, 1.397, 11.378], [9.435, 9.486, 18.084], [2.112, 2.328, 16.143], [7.578, 1.787, 12.128], [3.963, 7.771, 20.095], [4.038, 0.732, 15.654], [1.226, 2.483, 18.709]]}, "structure_after_r2SCAN": {"cell_angstrom": [10.5, 10.5, 29.0], "elements": "O Si O O Si O O O O O O O Si Si O O Si Si O O Si O O O O O O Si Si O Si Si O Si Si Si O Si O O O Si Si O O O O O Si Si O O Si Si O O O O O O Si O O O O Si O O O O Si O O O O Hf O O Hf O O O O O O O Hf O O O O O O Hf O O O O Hf O O O Hf Hf O O Hf Hf O O O O O O O O Hf O Hf O Hf Hf O Hf O Hf O Hf O Hf Hf O Hf O O Hf O Hf Hf O O Hf O Hf Ga O O Ga O Ga Ga O Ga La O O Ga O O La O O O O", "tags": "11101010001001110000010010011111101100010101111100010010000101001011001012222211221111222121212211221211112221111112122212222121211121212221121111111111111111111111", "positions_angstrom": [[1.919, 3.484, 9.861], [0.733, 8.746, 11.04], [9.118, 10.41, 12.208], [10.174, 3.996, 5.344], [6.56, 2.662, 13.128], [6.128, 1.006, 5.822], [5.537, 1.26, 10.231], [4.032, 7.667, 8.445], [0.287, 7.834, 7.66], [8.171, 8.088, 8.01], [6.889, 2.03, 14.578], [9.475, 1.37, 5.735], [5.433, 10.312, 6.716], [3.306, 4.27, 9.652], [9.959, 8.684, 9.983], [0.679, 2.367, 11.832], [9.619, 8.668, 8.41], [2.504, 10.096, 6.978], [2.319, 4.42, 5.723], [2.261, 8.677, 6.176], [0.765, 8.012, 6.116], [6.801, 7.272, 10.01], [1.303, 0.606, 6.605], [10.314, 9.224, 5.505], [2.153, 1.066, 13.63], [5.412, 8.695, 6.399], [7.575, 3.194, 5.646], [3.167, 10.47, 14.406], [4.54, 2.102, 11.15], [3.242, 5.603, 10.604], [5.973, 8.365, 10.942], [7.936, 0.507, 11.333], [9.939, 4.006, 9.967], [4.936, 7.294, 7.141], [2.487, 5.559, 12.054], [0.706, 3.702, 10.901], [6.409, 2.52, 7.948], [6.594, 1.3, 9.01], [6.242, 6.45, 7.588], [4.518, 3.49, 10.337], [8.523, 5.543, 8.568], [1.736, 1.133, 12.017], [10.264, 0.127, 6.389], [8.009, 0.995, 9.75], [0.953, 5.074, 11.739], [2.689, 6.945, 12.883], [5.767, 7.571, 12.351], [6.958, 9.618, 11.301], [9.132, 2.937, 6.053], [0.816, 5.0, 5.976], [6.099, 10.469, 8.199], [2.04, 8.07, 10.322], [6.217, 2.586, 6.323], [9.75, 4.507, 8.442], [0.208, 7.915, 12.288], [9.269, 3.171, 7.657], [0.504, 5.069, 7.574], [4.152, 6.164, 6.265], [0.719, 6.55, 5.412], [4.536, 8.965, 10.46], [3.755, 4.588, 6.495], [4.004, 7.152, 15.035], [2.544, 9.824, 8.57], [3.454, 4.271, 8.059], [1.193, 10.249, 11.439], [7.463, 6.754, 8.581], [4.02, 9.66, 13.352], [2.9, 4.544, 13.277], [3.888, 0.28, 6.575], [4.923, 3.544, 5.997], [3.275, 8.657, 9.468], [9.679, 10.195, 7.852], [9.22, 0.949, 19.696], [2.691, 2.771, 21.315], [10.466, 2.763, 21.51], [4.095, 8.012, 21.805], [2.724, 1.014, 23.266], [7.975, 1.015, 23.266], [7.953, 8.946, 16.309], [3.618, 1.055, 19.72], [10.459, 6.259, 21.514], [7.969, 4.514, 23.281], [1.617, 10.554, 17.813], [2.008, 8.059, 18.113], [4.049, 2.513, 17.609], [7.285, 0.288, 16.51], [9.342, 4.51, 21.806], [2.719, 4.511, 23.276], [0.285, 1.008, 23.325], [9.36, 5.762, 17.5], [2.683, 6.257, 21.318], [3.876, 4.416, 19.45], [7.933, 6.257, 21.32], [5.09, 4.363, 17.487], [7.942, 2.773, 21.32], [10.466, 9.758, 21.506], [9.123, 2.822, 17.895], [7.29, 8.032, 18.041], [1.433, 2.762, 22.898], [7.972, 8.01, 23.271], [4.525, 6.371, 17.735], [5.531, 8.017, 23.335], [2.511, 5.744, 14.88], [8.018, 9.765, 19.251], [0.922, 4.443, 15.445], [6.716, 0.932, 19.037], [4.095, 4.514, 21.805], [6.684, 2.765, 22.902], [5.212, 9.762, 21.513], [1.375, 5.38, 18.65], [9.026, 7.971, 19.78], [6.7, 4.702, 18.957], [2.142, 9.578, 15.284], [9.171, 4.518, 19.736], [6.243, 5.413, 16.057], [0.281, 8.011, 23.33], [2.932, 6.42, 19.056], [5.535, 1.014, 23.328], [9.347, 8.008, 21.802], [5.528, 4.514, 23.334], [5.362, 0.976, 17.055], [4.101, 1.016, 21.801], [2.72, 8.01, 23.273], [6.679, 6.263, 22.905], [5.216, 2.766, 21.512], [7.587, 2.828, 19.192], [5.209, 6.265, 21.519], [3.109, 9.688, 18.998], [2.69, 9.761, 21.317], [10.458, 1.087, 18.036], [8.119, 6.286, 19.038], [4.605, 9.834, 17.743], [1.432, 9.758, 22.898], [6.595, 2.801, 17.222], [7.942, 9.761, 21.318], [0.856, 8.786, 16.483], [0.278, 4.509, 23.332], [9.352, 1.01, 21.8], [6.682, 9.762, 22.9], [9.619, 8.92, 15.294], [6.466, 8.236, 15.291], [1.428, 6.258, 22.902], [3.552, 4.503, 16.048], [8.295, 2.237, 15.964], [10.469, 4.33, 18.393], [0.971, 6.946, 15.691], [5.038, 2.303, 12.67], [2.949, 2.744, 19.288], [6.771, 4.265, 13.18], [7.41, 5.095, 14.64], [9.972, 5.624, 15.665], [8.75, 4.014, 15.37], [5.385, 7.092, 16.227], [8.69, 8.29, 12.98], [8.676, 6.442, 14.584], [10.199, 1.425, 16.095], [4.264, 7.882, 13.33], [3.098, 1.411, 11.206], [9.497, 9.702, 17.788], [2.158, 2.571, 15.817], [7.482, 1.895, 12.048], [3.961, 8.042, 19.79], [4.048, 0.903, 15.432], [1.238, 2.73, 18.409]]}, "run_times": ["melt and quench of 2 cells with the learned potential PET-MAD, 64 runs (164 atoms): 2,254 to 5,695 s each on 4 vCPUs (AMD EPYC, Intel Xeon).", "r²SCAN relaxation, 128 runs (164 atoms): 129 to 1,368 s each on 16 vCPUs (AMD EPYC, Intel Xeon).", "HSE06 single point, 4 runs (164 atoms): 398 to 776 s each on 16 vCPUs (AMD EPYC)."]}